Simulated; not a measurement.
{"formula": "SrGaSi", "space_group": "Pmmm", "property": "optical response and colour of a metal", "method": {"name": "r²SCAN", "program": "dft", "known_error": "In our tests on 21 metals, its reflectance near 633 nm missed the measured one by 4 percentage points in the median, but by 19 to 28 in copper, TiN and AuAl₂, and in an earlier test by 38 in VN."}, "notes": ["The spectrum is that of independent particles, without local fields or spin–orbit coupling. The free electrons' damping isn't calculated, but taken as 0.1 eV. The transitions between bands are smeared by 0.1 eV, and their lifetimes, which would smooth peaks and dips, are left out.", "A reflectance is a flat surface's at normal incidence, and the colour is that of its mirror reflection in daylight. They and ε are means over polarisations. The film is free-standing and has that mean ε, and the sunlight is AM1.5G. The sphere is far smaller than the wavelength, and a value for a range is a mean over photon energy. The dip is the lowest clear local minimum from 390 to 750 nm, and its place is only rough.", "The lowest plasmon is taken as the first energy at which ε₁ rises through zero with an ε₂ under 2, or under 5 if that zero is sharp. The strongest peak of energy loss can lie far higher. Over 8 eV ε₁ often grazes zero, so the plasmon can be many eV wide, and another zero could have counted. Its energy hasn't been tested against measurement."], "structure": {"cell": {"a": 4.181, "b": 4.744, "c": 7.223}, "sites": [["Sr", "1a", 0, 0, 0], ["Sr", "1d", 0.5, 0, 0.5], ["Ga", "2r", 0, 0.5, 0.3305], ["Si", "2t", 0.5, 0.5, 0.1627]], "relaxed_in": "r²SCAN", "starting_structure": "a calculated one from the Alexandria database"}, "values": {"unscreened_plasma_energy_of_free_electrons_eV": 3.85, "least_unscreened_plasma_energy_over_polarisations_eV": 2.84, "polarisation_of_plasmon_and_onset": "along c", "lowest_plasmon_eV": 12.81, "interband_onset_eV": null, "reflectance_percent": {"450 nm": 46, "550 nm": 36, "633 nm": 31, "650 nm": 32}, "permittivity_at_633_nm": {"ε1": 8.3, "ε2": 7.7}, "dip_in_reflectance": {"wavelength_nm": 750, "reflectance_percent": 30}, "interband_ε2": {"0.5 eV": 6.7, "0.75 eV": 14, "1 eV": 15, "1.25 eV": 9.9, "1.5 eV": 6.1, "2 eV": 7.4, "3 eV": 12, "5 eV": 7.5}, "colour_CIELAB": {"L*": 66, "a*": -3, "b*": -11, "C*": 12}, "sunlight_absorbed_by_an_opaque_piece_percent": 57, "daylight_through_a_10_nm_film_percent": 37, "width_of_hyperbolic_range_eV": 0.0, "absorption_of_a_small_sphere_in_water_um2_per_um3": {"400 to 700 nm": 12, "700 to 1350 nm": 11}, "mean_interband_ε2_from_800_to_2500_nm": 11}, "ground_state": {"method": "r²SCAN", "program": "dft", "energy_above_hull_meV_per_atom": 0, "magnetic_order": "none"}, "notes_on_the_results": {"notes": ["The free electrons' plasma energy is 3.85 eV (4.2 along a, 2.8 along b and 4.3 along c). The plasmon is given for light polarised along c, where the crystal conducts best. That polarisation's ε₁ first rises through zero at 1.31 eV, but with an ε₂ of 8.7 that is too damped to count as a plasmon. The lowest zero that is sharp, or has little loss, is the plasmon at 12.81 eV.", "Up to 8 eV, the mean ε₂ of the transitions between bands has local peaks of 15 at 0.9 eV and 19 at 2.6 eV. For light polarised along c, the ε₂ of the transitions between bands is already over 1 at 0.3 eV, the lowest energy that is looked at, so no onset is given. A clear window, in which it stays under 1 just above the plasmon, is looked for only where the plasmon lies under 5 eV.", "At 633 nm, by axis, ε is 10 + 9.8i along a, 2.5 + 3.6i along b and 12 + 9.7i along c. Depending on the polarisation, it reflects 37% along a, 18% along b and 38% along c, a contrast of 20 points.", "Between 0.5 and 5 eV, a small sphere of it in water absorbs with its most prominent peak at 1.44 eV, where its cross-section for each volume is 14 μm² per μm³ and ε is −3.1 + 7.9i for the polarisation that absorbs most. By 5 eV that cross-section has risen further, to 60. The sphere's plasmon needs ε₁ near −3.5 and a small ε₂.", "From 3.36 eV to 5.39 eV, ε₁ is negative for one polarisation and positive for another, and that is the widest of several such stretches. But to count as hyperbolic it has to be larger in size than ε₂ in both, and no such range is 0.05 eV wide. Within that stretch it comes nearest at 4.36 eV, where ε is −5.9 + 12i along a, 4.2 + 8.9i along b and −4.3 + 12i along c."]}, "run_times": {"this_property": ["r²SCAN single point with independent-particle optics (6 atoms, 432 k-points, 216-point k-mesh for the optics, 79 bands, k·p interpolation between the k-points): 62 s on 4 vCPUs (AMD EPYC)."]}}